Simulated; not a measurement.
{"formula": "MgZr3Co4", "space_group": "R-3m", "property": "magnetocrystalline anisotropy and orbital moments", "method": {"name": "r²SCAN with spin–orbit coupling, in the projected form, by second variation, summed by tetrahedra", "program": "dft", "known_error": "On 20 ferromagnetic metals in our tests, given their measured structures and orders, it had the measured easy direction for 16 and the anisotropy constant within a factor of two for 10, but another order can reverse its sign. r²SCAN has no unique form for spins that can tilt. On 60 random magnets with small cells, in the DFT code but with smearing, older PAW data and coarser k-meshes, the spin–orbit part in its multicollinear form, which we trust less, differed from the projected form's by a median of 21%, and had the other sign for 6. In the projected form, second variation came within 10% of self-consistent runs for 56 of the 58 of those that had both."}, "notes": ["The anisotropy field is 2K/M, the magnetic hardness is √(K/μ₀M²), and the bound on the energy product is for a coercivity as large as that field.", "The anisotropy is for 0 K, and includes the dipolar energy. We haven't tested the orbital moments against measurements.", "An element's sites are numbered as they come in the structure.", "The remaining notes are on the crystal's structure and ground state.", "r²SCAN puts the magnetic metals Cr, Fe and Co too low in energy beside many of their compounds, so one that has been made can seem unstable, most of all where that element is among its competing phases.", "r²SCAN can give a metal moments that are too large, or that the real one lacks, and can choose the wrong order."], "structure": {"cell": {"a": 4.459, "c": 21.884}, "sites": [["Mg", "3a", 0, 0, 0], ["Zr", "3b", 0, 0, 0.5], ["Zr", "6c", 0, 0, 0.2555], ["Co", "6c", 0, 0, 0.1276], ["Co", "6c", 0, 0, 0.3783]], "relaxed_in": "r²SCAN", "starting_structure": "a guess, made by putting other elements into a known structure and scaling its cell"}, "values": {"anisotropy_constant_MJ_per_m3": 0.091, "anisotropy_energy_meV_per_magnetic_atom": 0.018, "easy_axis": "c", "direction_is_clear_of_the_k_point_error": true, "anisotropy_field_T": 1.0, "magnetic_hardness_parameter": 1.52, "bound_on_the_energy_product_kJ_per_m3": 10, "spin_magnetisation_T": 0.22, "orbital_moments_μB": {"spins along c": {"Zr1": -0.018, "Zr2": -0.008, "Co1": 0.047, "Co2": 0.034}, "spins along a": {"Zr1": -0.015, "Zr2": -0.009, "Co1": 0.042, "Co2": 0.04}}}, "ground_state": {"method": "r²SCAN", "program": "dft", "energy_above_hull_meV_per_atom": 12, "magnetic_order": "ferromagnetic"}, "notes_on_the_results": {"notes": ["Spin–orbit coupling is added to the collinear state by second variation. In r²SCAN the spin moments within atomic spheres are Mg −0.07, Zr1 −0.31, Zr2 −0.29, Co1 1.30, Co2 1.12 μB. The magnetic atoms are taken to be those of Co1 and Co2.", "The easy axis is c. Spins at right angles to it, along a, cost 0.0178 meV per magnetic atom more, so K = 0.091 MJ/m³, to within about 0.006 from the k-points and how they are summed.", "In meV per magnetic atom, the energy along a less that along c is made of +0.0172 from spin–orbit coupling in second variation with smearing, +0.0003 from removing the smearing and +0.0002 from the dipolar fields between the atoms (without a sample's shape). Half the change in each element's spin–orbit energy is Mg −0.0001, Zr +0.0151, Co +0.0017. That splits what two elements cause together equally between them, and would add up to the first part if second order were exact.", "Orbital moments are means over a site's atoms, projected on orthogonalised (Löwdin) atomic orbitals, in second variation, and positive where parallel to the atom's spin.", "The dipolar part is summed over the spin density of the run without spin–orbit coupling. It leaves out each atom's field on itself, taking an atom to be all the points that lie nearest to it. With touching spheres as the atoms, it would be +0.0003 meV per magnetic atom, in place of +0.0002.", "In its projected form, r²SCAN sees the spin density only along the direction that is being tested, so a tilt of the spins away from that direction has no exchange field.", "The finest k-mesh has 3,136 points. The directions' energies are summed on it by tetrahedra, which have no smearing but converge more slowly with the k-mesh. The density, the spin and orbital moments and the elements' shares have a Gaussian smearing of 0.1 eV. The PAW data and the cutoff, of 561 eV, are the defaults of the DFT code."]}, "run_times": {"this_property": ["r²SCAN single point (8 atoms, 392 k-points, spin-polarised): 23 s on 4 vCPUs (Intel Xeon).", "NumPy and SciPy, dipolar sum over the spin density: 4 s on 4 vCPUs (Intel Xeon).", "r²SCAN single point with force-theorem magnetic anisotropy, continued from the converged state, 2 runs (8 atoms, 392 k-points, spin-polarised): 71 s and 3.6 min (3,136-point k-mesh for the non-self-consistent bands) on 4 vCPUs (Intel Xeon).", "Together these used 21 vCPU-minutes."]}}